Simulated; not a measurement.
{"fragment": "Mo(HN(CH3)2)(N(CH3)2)N", "formula": "MoC4H13N3", "face": "β-Mo₂N(001)", "about": "Part of a network of reactions for the thermal atomic layer deposition of Mo2N on itself. The slab was cut from the crystal at rev-vdW-DF2's lattice (a = 4.244, c = 7.987 Å), and is 10.3 Å thick, with its lowest 67% of atoms held and Mo and N outermost. In rev-vdW-DF2 it had the lowest surface energy of 12 endings with the film's own formula, of 8 low-index faces that aren't polar, each in its smallest cell. In rev-vdW-DF2's tests of this slab with Cl, CO and an adatom, a finer k-mesh than the energies' moved an energy of adsorption by up to 0.03 eV (1.3%), a wider cell (where the site was the same) by 0.01 eV (0.4%), and more held layers by 0.01 eV (0.6%), where the percentages are of those energies' mean size. In rev-vdW-DF2 3.5% of the bulk crystal's phonon modes are imaginary, down to 125i cm⁻¹, so it may distort, though this slab didn't. By that functional's static energies this ending would take up more N wherever the film is stable, so a lone fragment here binds to a face that would probably be partly covered. Vibrations are taken on a rigid slab, so by the reduced mass the stretch of a bond to one of its N, other than H's, can be a quarter or more too low. The film is taken to be this form of the crystal, though it may grow in another, or be amorphous.", "method": "Plane-wave PAW DFT. rev-vdW-DF2 made the structures and vibrations, from starts that learned potentials proposed, and r²SCAN+rVV10, optB88-vdW and RPBE are single points on those structures. optB88-vdW is close kin to rev-vdW-DF2, so their agreement shows little, and RPBE has no dispersion, so it binds large fragments too weakly. A star marks what is adsorbed. Each fragment is alone in its cell on a clean face, where a film that grows is crowded and rough. Energies are electronic, with no zero-point energy unless they say so. The slab is Mo72N36, with its lowest 72 atoms held, in a cell of 1.08 nm² by 30 Å, with a dipole correction. Its k-mesh is 2×2 shifted for structures and 3×3 shifted for energies, which are extrapolated from a Gaussian smearing of 0.2 eV. Each energy had a search for lower electronic states. rev-vdW-DF2's also tested for a magnet, and the other methods have spin only where it found one. Free molecules and solids were relaxed in rev-vdW-DF2 too, in cells and meshes of their own, and each method has one cutoff for them and the slab. Atoms count as bonded within 1.22 times the sum of their covalent radii plus 0.1 Å, and hollows of different stacking aren't told apart. Wavenumbers are with the slab held still, so by the reduced mass the stretch of a bond to one of its atoms is too low, by up to about half where that atom is much the lighter.", "search": "The learned potential PET-MAD relaxed 112 starts, which were made by docking it at random sites. It then tried 96 changes to the lowest. Another learned potential relaxed 144 more starts. DFT relaxed 5 of the proposed structures.", "known_errors": ["Against 9 binding energies of H, O and small molecules on Ru, Rh and Ir, derived from measurements, the mean absolute error was 0.33 eV (29% of the mean size) in rev-vdW-DF2, 0.49 (43%) in r²SCAN+rVV10, 0.33 (29%) in optB88-vdW and 0.29 (25%) in RPBE. In rev-vdW-DF2, all of them were too strong. RPBE's error is mostly that of NH₃ and two alkanes, which it binds too weakly or not at all. In rev-vdW-DF2, 7 differences between them of over 0.2 eV (0.61 on average) were 25% off, and 100% had the right sign. So rev-vdW-DF2 missed our pass mark (0.2 eV and 25%, with differences under 50% off and 85% right in sign). Trends between faces are barely tested. No measured case had a halogen, a precursor or a large ligand, or was on Mo or a compound.", "In all 26 whole reactions that were checked against tabulated enthalpies (of metal halides, carbonyls and RuO₄), all four methods put the way from the gaseous precursor to the film too far uphill, by a mean 1.6 to 1.9 eV a molecule (47% to 57% of the mean size). Their spread doesn't show this error, and how it's shared among the steps is unknown.", "A random 75 early fragments were searched again, about three times as hard and from another seed. In rev-vdW-DF2 that found a state over 0.1 eV lower (3% of a mean formation energy) in 6 of them, by at most 0.8 eV. The larger ones among them had had about 50 to 65 starts on PET-MAD, where later ones have 112."], "formation_energy_eV": {"reaction": "Mo(solid) + 4 CH4(g) + 3 NH3(g) → Mo(HN(CH3)2)(N(CH3)2)N* + 6 H2(g)", "rev-vdW-DF2": 1.87, "r²SCAN+rVV10": 2.16, "optB88-vdW": 1.59, "RPBE": 4.73, "range": "3.14 eV, 121% of their mean size (0.57 eV without RPBE)", "signs": "agree"}, "in_rev-vdW-DF2": {"bonded": "Mo to 4 Mo; N to 1 Mo; N to 2 Mo", "bonds_to_the_slab_Å": {"Mo1–Mo(s)": [2.46, 2.6, 3.02, 3.16], "N16–Mo(s)": [2.21], "N21–Mo(s)": [2.1, 2.15]}, "own_bonds_Å": {"Mo1–N6": 2.26, "C2–N6": 1.48, "N6–C8": 1.49, "Mo1–N16": 2.17, "C12–N16": 1.46, "N16–C17": 1.47, "Mo1–N21": 1.81}, "bader_charge_e": -0.55, "bader_charges_e": {"Mo1": 1.12, "C2": 0.28, "N6": -0.99, "C8": 0.28, "C12": 0.31, "N16": -1.1, "C17": 0.31, "N21": -1.18}, "work_function_eV": {"clean": 4.15, "with_it": 2.77}, "d_band_centre_of_the_bonded_atoms_when_clean_eV": -0.3, "largest_move_of_a_slab_atom_Å": 0.2, "wavenumbers_cm-1": "55 60 82 100 118 139 151 168 186 209 225 238 254 268 284 293 313 333 395 422 432 442 495 774 875 912 955 994 1015 1032 1062 1098 1112 1114 1188 1190 1227 1364 1387 1388 1398 1410 1412 1417 1427 1435 1439 1443 1448 1451 2811 2839 2860 2874 2887 2906 2916 2998 2999 3019 3039 3041 3325", "poses_and_their_eV_above_it_on_the_structures_mesh": [["Mo to 4 Mo; N to 1 Mo; N to 2 Mo", 0.0], ["Mo to 4 Mo; N to 1 Mo; N to 2 Mo", 0.04]], "structure_Å": "Mo1 0.00 0.00 1.53; C2 -1.55 -2.06 3.46; H3 -1.93 -2.32 4.47; H4 -2.37 -2.04 2.74; H5 -0.83 -2.83 3.13; N6 -0.89 -0.73 3.47; H7 -0.13 -0.76 4.16; C8 -1.86 0.31 3.90; H9 -2.64 0.40 3.13; H10 -1.34 1.28 3.98; H11 -2.32 0.05 4.86; C12 1.85 -2.44 2.52; H13 1.58 -2.48 3.60; H14 1.14 -3.11 1.99; H15 2.87 -2.87 2.42; N16 1.81 -1.08 2.00; C17 2.75 -0.27 2.79; H18 2.73 0.78 2.47; H19 2.49 -0.31 3.87; H20 3.79 -0.65 2.69; N21 0.07 1.80 1.36; Mo(s) 1.48 2.18 -0.22; Mo(s) -1.43 -0.78 -0.31; Mo(s) 1.78 -0.83 -0.19; Mo(s) -1.31 2.11 -0.20"}, "run_times": ["a search for a fragment's poses with the learned potential PET-MAD (129 atoms): 1,232 s on 16 vCPUs (AMD EPYC).", "relaxations with a learned potential, and not DFT (129 atoms): 35 s on one shared H100.", "rev-vdW-DF2 relaxation of a slab, 6 runs (108 to 129 atoms): 56 to 964 s each on 16 vCPUs (AMD EPYC, Intel Xeon).", "rev-vdW-DF2 single point on a slab, with a search for lower electronic states, 3 runs (108 to 129 atoms): 44 to 758 s each on 16 vCPUs (AMD EPYC, Intel Xeon).", "r²SCAN+rVV10 single point on a slab, with a search for lower electronic states, 2 runs (108 to 129 atoms): 206 to 649 s each on 16 vCPUs (AMD EPYC, Intel Xeon).", "optB88-vdW single point on a slab, with a search for lower electronic states, 2 runs (108 to 129 atoms): 107 to 138 s each on 16 vCPUs (AMD EPYC, Intel Xeon).", "RPBE single point on a slab, with a search for lower electronic states, 2 runs (108 to 129 atoms): 61 to 198 s each on 16 vCPUs (AMD EPYC, Intel Xeon).", "rev-vdW-DF2 force constants of an adsorbate by finite differences in the DFT code, 4 runs (129 atoms): 873 to 1,473 s each on 16 vCPUs (AMD EPYC, Intel Xeon)."]}